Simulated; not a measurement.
{"material": "Nb(110) on KMgF₃(110) (cubic perovskite structure)", "family": "metal films on oxides and halides", "design": {"metal": "Nb(110)", "substrate": "KMgF3(110)"}, "interface": "Nb(110) on KMgF₃(110) (cubic perovskite structure)", "metal_structure": "bcc", "model": "A clean film on a clean face, at 0 K. It is strained to a common cell with at least six of its atoms to a layer, and never to a smaller one or a multiple of that, even where the two lattices match, so it usually meets the face at many different sites. The work of adhesion is the work to part them, or twice the metal's surface energy if that is less. The contact angle follows from it by the Young–Dupré equation.", "method": "r²SCAN+rVV10 with PAW at 450 eV, in the DFT code. The learned potential PET-MAD searched for the face's reconstruction and the film's placing, and DFT relaxed the lowest that it found, with the ceramic's lower half held and the film's outer layers rigid. There is no dipole correction. Each material's crystal and surface energy, and an insulator's band edges, were calculated once beforehand, and aren't among this design's timed runs.", "check_against_measurements": {"summary": "The work of adhesion was compared with published wetting, mostly read at second hand (Harding 1970, Ogino 1973, Li 1992, Gladkikh 2015, and others). Nearly all is of liquid drops, whose works were divided by 0.78, the median ratio of the liquids' measured tensions to the calculated surface energies. On 46 pairs, changes were 0.73 J/m² off, against 0.84 for predicting none, but changes of substrate alone were no better than predicting none, and Fe, Co and Ni on silica came out about 1 J/m² too low. So the least change is supported only for a change of metal. A single contact angle, fitted to all pairs, does better, at 0.60. Pairs that reacted in the laboratory were left out, though some are allowed here, such as Ti on MgO. The angle was not scored, and the height and the barrier are unchecked. Three pairs that were found later, on Y₂O₃ and BaTiO₃, were missed by 0.4 to 0.6 J/m², and leave those figures nearly as they are. Only 16 of the listed crystals were compared, so the rest are unchecked, as are films of Sb, Bi and compounds.", "properties": {"work of adhesion": {"bar": "missed, with an error in a change of 0.73 J/m² where at most 0.45 was allowed, and 73% of signs right where 80% were needed", "least_change_taken_as_resolved": "0.8 J/m²"}}, "failed": {"a work of adhesion's change between two substrates": "an error in a change of 0.68 J/m², against a bar of 0.45 and 0.60 for predicting no change"}}, "warnings": ["This face is polar, so half of its outermost plane was moved to the slab's other side. A real one may be compensated otherwise."], "work_of_adhesion_J_per_m2": 0.83, "work_to_part_J_per_m2": 0.83, "work_to_part_before_sides_relax_J_per_m2": 1.12, "work_to_part_by_PET_MAD_J_per_m2": 0.52, "given_back_as_sides_relax_J_per_m2": {"film": 0.14, "ceramic": 0.16}, "contact_angle_degrees": 132, "metal_surface_energy_J_per_m2": 2.48, "ceramic_surface_energy_mean_of_both_faces_J_per_m2": 0.98, "first_layer_above_highest_ceramic_atom_angstrom": 2.27, "first_layer_to_nearest_ceramic_atom": {"Nb–F": {"least_angstrom": 2.18, "mean_angstrom": 3.07, "film_atoms": 6, "film_atoms_near_the_least": 2, "near_means_within_angstrom": 0.35}, "Nb–K": {"least_angstrom": 3.62, "mean_angstrom": 4.04, "film_atoms": 6, "film_atoms_near_the_least": 3, "near_means_within_angstrom": 0.35}, "Nb–Mg": {"least_angstrom": 3.58, "mean_angstrom": 4.11, "film_atoms": 6, "film_atoms_near_the_least": 3, "near_means_within_angstrom": 0.35}}, "in_the_top_angstrom_of_a_cell_of_the_bare_face": "1 F and 1 K", "area_angstrom2": 44.4, "film_principal_strains": [-0.0183, -0.0183], "angle_as_laid_between_film_shortest_in_plane_bond_and_face_shortest_repeat_degrees": 19.5, "k_mesh": [5, 3, 1], "electron_barrier_with_HSE06_edges_eV": 2.98, "ceramic_HSE06_gap_on_its_mesh_eV": 9.72, "barrier_range_over_the_middle_atoms_eV": 0.39, "barrier_definition": "The bulk's HSE06 conduction edge, lined up on the electrostatic potential at the slab's middle atoms, less the slab's r²SCAN+rVV10 Fermi level. The range is the span of those atoms' line-ups. That span is between single sites of a thin, relaxed slab, and isn't the mean's error. In 173 test designs the innermost atoms alone moved the mean by at most about 0.25 eV.", "bulk_HSE06_and_r2SCAN_edges_seconds_on_16_CPUs": 21, "crystals": ["KMgF₃ is indexed in Pm-3m, with a = 3.962 Å, as DFT relaxed it. It started from the Crystallography Open Database's entry 9006966, which PET-MAD relaxed first."], "structure_relaxed_by_PET_MAD": {"cell_angstrom": [[-5.603, 0.0, 0.0], [0.0, -7.924, 0.0], [0.0, 0.0, 28.503]], "elements": ["F", "F", "K", "K", "Mg", "Mg", "F", "F", "F", "F", "F", "F", "K", "K", "Mg", "Mg", "F", "F", "F", "F", "F", "F", "K", "K", "Mg", "Mg", "F", "F", "F", "F", "Nb", "Nb", "Nb", "Nb", "Nb", "Nb", "Nb", "Nb", "Nb", "Nb", "Nb", "Nb", "Nb", "Nb", "Nb", "Nb", "Nb", "Nb", "Nb", "Nb", "Nb", "Nb", "Nb", "Nb"], "positions_angstrom": [[-1.379, -1.983, 5.5], [-1.379, -5.945, 5.5], [-0.12, -3.965, 6.448], [-0.12, -0.002, 6.448], [-2.749, -1.982, 6.76], [-2.749, -5.945, 6.76], [-2.992, -3.963, 6.668], [-2.992, -0.001, 6.668], [-1.559, -1.981, 8.272], [-1.559, -5.944, 8.272], [-4.391, -1.982, 7.838], [-4.391, -5.944, 7.838], [-2.802, -3.962, 9.455], [-2.802, 0.0, 9.455], [0.0, -1.981, 9.455], [0.0, -5.943, 9.455], [0.0, -3.962, 9.455], [0.0, 0.0, 9.455], [-4.116, -1.995, 10.785], [-4.107, -5.928, 10.772], [-1.235, -2.045, 11.071], [-1.254, -5.89, 11.095], [-5.518, -3.963, 12.408], [-5.573, -0.038, 12.257], [-2.796, -1.975, 12.196], [-2.839, -5.957, 12.246], [-2.767, -3.963, 12.363], [-2.66, 0.0, 12.148], [-4.078, -1.779, 13.585], [-4.333, -6.139, 13.497], [-0.844, -1.28, 15.942], [-3.66, -1.309, 15.635], [-2.622, -3.98, 15.942], [-1.722, -6.645, 15.965], [0.155, -3.958, 16.099], [-4.51, -6.562, 15.608], [0.142, 0.005, 18.206], [-2.68, 0.011, 18.213], [-1.753, -2.618, 18.236], [-0.783, -5.293, 18.255], [-4.539, -2.614, 18.25], [-3.583, -5.284, 18.245], [-0.802, -1.311, 20.672], [-3.604, -1.311, 20.672], [-2.67, -3.953, 20.672], [-1.736, -6.594, 20.672], [0.132, -3.953, 20.672], [-4.538, -6.594, 20.672], [0.132, 0.01, 23.003], [-2.67, 0.01, 23.003], [-1.736, -2.632, 23.003], [-0.802, -5.273, 23.003], [-4.538, -2.632, 23.003], [-3.604, -5.273, 23.003]]}, "structure_relaxed_by_DFT": {"cell_angstrom": [[-5.603, 0.0, 0.0], [0.0, -7.924, 0.0], [0.0, 0.0, 28.503]], "elements": ["F", "F", "K", "K", "Mg", "Mg", "F", "F", "F", "F", "F", "F", "K", "K", "Mg", "Mg", "F", "F", "F", "F", "F", "F", "K", "K", "Mg", "Mg", "F", "F", "F", "F", "Nb", "Nb", "Nb", "Nb", "Nb", "Nb", "Nb", "Nb", "Nb", "Nb", "Nb", "Nb", "Nb", "Nb", "Nb", "Nb", "Nb", "Nb", "Nb", "Nb", "Nb", "Nb", "Nb", "Nb"], "positions_angstrom": [[-1.379, -1.983, 5.5], [-1.379, -5.945, 5.5], [-0.12, -3.965, 6.448], [-0.12, -0.002, 6.448], [-2.749, -1.982, 6.76], [-2.749, -5.945, 6.76], [-2.992, -3.963, 6.668], [-2.992, -0.001, 6.668], [-1.559, -1.981, 8.272], [-1.559, -5.944, 8.272], [-4.391, -1.982, 7.838], [-4.391, -5.944, 7.838], [-2.802, -3.962, 9.455], [-2.802, 0.0, 9.455], [0.0, -1.981, 9.455], [0.0, -5.943, 9.455], [0.0, -3.962, 9.455], [0.0, 0.0, 9.455], [-4.086, -1.986, 10.736], [-4.081, -5.942, 10.715], [-1.237, -2.047, 11.034], [-1.25, -5.891, 11.045], [-5.514, -3.971, 12.414], [-5.566, -0.038, 12.22], [-2.784, -1.974, 12.218], [-2.828, -5.962, 12.244], [-2.799, -3.966, 12.245], [-2.659, 0.0, 12.076], [-4.132, -1.741, 13.55], [-4.34, -6.161, 13.454], [-0.851, -1.233, 15.886], [-3.633, -1.304, 15.628], [-2.642, -3.981, 15.908], [-1.738, -6.627, 15.896], [0.146, -3.936, 16.035], [-4.51, -6.549, 15.594], [0.132, 0.017, 18.182], [-2.683, 0.019, 18.189], [-1.752, -2.611, 18.19], [-0.784, -5.278, 18.214], [-4.539, -2.596, 18.2], [-3.584, -5.293, 18.195], [-0.8, -1.308, 20.575], [-3.601, -1.308, 20.575], [-2.667, -3.95, 20.575], [-1.733, -6.591, 20.575], [0.134, -3.95, 20.575], [-4.535, -6.591, 20.575], [0.134, 0.012, 22.906], [-2.667, 0.012, 22.906], [-1.734, -2.629, 22.906], [-0.8, -5.271, 22.906], [-4.535, -2.629, 22.906], [-3.601, -5.271, 22.906]]}, "run_times": ["search of a film's placings with PET-MAD (54 atoms): 58 s on 16 vCPUs (AMD EPYC).", "r²SCAN+rVV10 relaxation of a slab, 5 runs (24 to 54 atoms): 23 to 183 s each on 16 vCPUs (AMD EPYC).", "r²SCAN+rVV10 levels of a slab (54 atoms): 31 s on 16 vCPUs (Intel Xeon)."]}